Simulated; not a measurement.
{"formula": "HfTiCl6", "space_group": "P-31c", "property": "effective masses", "method": {"name": "r²SCAN+U+rVV10 without spin–orbit coupling or phonons, as the bare bands' conductivity masses, averaged over each edge's carriers at 300 K", "program": "The DFT code and BoltzTraP2 26.3.1"}, "notes": ["A carrier's mass is the harmonic mean over directions.", "The distance to the next band is the least at one k-point, among the states within 0.1 eV of the edge.", "The masses are averaged over magnetic domains.", "The moments are held in their order, which a real crystal may have lost at 300 K. Another order, even of nearly the same energy, can halve or double a heavy mass.", "Values are capped at 50 mₑ. A heavier mass is only rough, and the interpolation's noise can make it far too light.", "These masses can depend strongly on the U, and with the same U two codes differed by a quarter in one of our tests. Real carriers in such a crystal may hop as small polarons, which are left out.", "The remaining notes are on the crystal's structure and ground state.", "In our tests on five chlorides and bromides, the gap in r²SCAN with a U was up to 1.5 eV too narrow.", "r²SCAN+U+rVV10 can choose the wrong magnetic order, or give one to a crystal that really has none."], "caution": "Some of these results are doubtful; see the notes after them.", "values": {"electron_mass_mₑ": 5.8, "electron_masses_by_direction_mₑ": {"in the ab plane": 3.9, "along c": "over 50"}, "electron_density_of_states_mass_mₑ": 8.3, "effective_density_of_conduction_states_at_300_K_per_cm3": 6e+20, "distance_to_the_next_conduction_band_of_its_spin_eV": 0.0, "hole_mass_mₑ": 24, "hole_masses_by_direction_mₑ": {"in the ab plane": 16, "along c": "over 50"}, "hole_density_of_states_mass_mₑ": 18, "effective_density_of_valence_states_at_300_K_per_cm3": 1.9e+21, "distance_to_the_next_valence_band_of_its_spin_eV": 0.0}, "structure": {"cell": {"a": 6.293, "c": 11.664}, "sites": [["Hf", "2c", "1/3", "2/3", 0.25], ["Ti", "2a", 0, 0, 0.25], ["Cl", "12i", 0.0151, 0.3444, 0.1292]], "relaxed_in": "r²SCAN+U+rVV10 (U = 1.4 eV on Ti)", "starting_structure": "a calculated one from the Open Quantum Materials Database"}, "ground_state": {"method": "r²SCAN+U+rVV10", "program": "dft", "energy_above_hull_meV_per_atom": 0, "magnetic_order": "antiferromagnetic"}, "notes_on_the_results": {"notes": ["Electrons: 3.92 mₑ in the ab plane and 230 along c, with a harmonic mean of 5.83. Their density-of-states mass, with all bands and valleys, is 8.27 mₑ. Two bands of one spin meet at the edge, to within 5 meV.", "Holes: 16.2 mₑ in the ab plane and 300 along c, with a harmonic mean of 23.6. Their density-of-states mass, with all bands and valleys, is 17.9 mₑ. Two bands of one spin meet at the edge, to within 5 meV.", "The magnetic cell is twice as large as the crystal's primitive cell. That folds the bands, so the next band can be the same one, brought from another wavevector."], "on_the_method": {"known_error": "We have no test on magnets or on bands as narrow as its electrons' and holes', whose masses depend strongly on the functional and the U, and whose real carriers often hop as small polarons."}}, "run_times": {"this_property": ["r²SCAN+U+rVV10 single point with band energies, 6 runs (32 atoms, 72 k-points, spin-polarised): from 31 s (bands at 2 k-points) to 6.4 min (bands at 320 k-points) on 16 vCPUs, summing to 23 min.", "BoltzTraP2, band interpolation and Boltzmann transport (32 atoms, 26 bands, 436 irreducible k-points): 7 s on 4 vCPUs (AMD EPYC).", "Together these used 6.0 vCPU-hours."]}}